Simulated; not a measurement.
{"formula": "HfTiIr", "space_group": "Imma", "property": "plasma frequency and Fermi velocity", "method": {"name": "r²SCAN", "program": "The DFT code and BoltzTraP2 26.3.1", "known_error": "In our tests on 28 metals, its plasma frequencies missed the measured ones by 13% in the median and were mostly too high, most of all in the magnets Fe and FeSn, at 1.7 and 2.6 times the measured."}, "notes": ["BoltzTraP2 interpolated the bands from 298 irreducible k-points. The sums over the Fermi surface are at 300 K, without spin–orbit coupling. The plasma frequency is Drude's, unscreened. All electrons are taken to have one mean free path λ, which isn't calculated. Correlations that make electrons heavier are left out."], "structure": {"cell": {"a": 5.309, "b": 5.464, "c": 7.102}, "sites": [["Hf", "4e", 0, 0.25, 0.6314], ["Ti", "4c", 0.25, 0.25, 0.25], ["Ir", "4a", 0, 0, 0]], "relaxed_in": "r²SCAN", "starting_structure": "a calculated one from the Alexandria database"}, "values": {"plasma_frequency_eV": 3.6, "rms_fermi_velocity_1e5_m_per_s": 3.57, "resistivity_times_mean_free_path_1e-16_ohm_m2": 14.1, "lowest_plasma_frequency_eV": 3.17, "highest_plasma_frequency_eV": 4.04, "resistivity_times_mean_free_path_along_best_axis_1e-16_ohm_m2": 11.5, "resistivity_times_mean_free_path_along_worst_axis_1e-16_ohm_m2": 19.6}, "ground_state": {"method": "r²SCAN", "program": "dft", "energy_above_hull_meV_per_atom": 0, "magnetic_order": "none"}, "notes_on_the_results": {"notes": ["The plasma frequency is 4.04 eV along b, 3.55 along a and 3.17 along c, with a root mean square of 3.60. On their own k-mesh, these sums have 0.67 states per eV and atom at the Fermi level.", "The resistivity times λ is 11.5 × 10⁻¹⁶ Ω m² along b, 13.2 along a and 19.6 along c, with a harmonic mean of 14.1."]}, "run_times": {"this_property": ["r²SCAN single point with band energies, 2 runs (6 atoms, 432 k-points): 19 s (bands at 125 k-points) and 29 s (bands at 298 k-points) on 4 vCPUs (AMD EPYC).", "r²SCAN single point with band energies (6 atoms, 432 k-points, bands at 320 k-points): 13 s on 16 vCPUs (AMD EPYC).", "BoltzTraP2, band interpolation and Boltzmann transport, 2 runs (6 atoms, 6 bands): 4 s (298 irreducible k-points) and 6 s (125 irreducible k-points) on 4 vCPUs (Intel Xeon).", "Together these used 7.3 vCPU-minutes."]}}